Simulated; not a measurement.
{"formula": "Cu2MnTi3(PO4)6", "space_group": "P1", "property": "magnetic ground state among collinear orders", "method": {"name": "r²SCAN+U (U = 3 eV on Cu, 1.7 eV on Mn and 1.4 eV on Ti)", "program": "dft", "known_error": "On oxides and halides with a U in our tests, it told rightly whether a magnet has a net moment or is an antiferromagnet in 158 of 184, missed measured ordered moments by 0.3 μB on average, and gave an order to 10 of 11 that really have none. Its competing phases and elements may have used any of our builds. Put on one zero, their energies agreed within 0.13 meV per atom in nine of ten, but about one magnetic run in fifty ended in another state."}, "notes": ["The moments are spins alone, and a site's is that within a sphere whose radius is about 0.4 of its atom's shortest bond.", "A label such as Cu1 counts that element's sites, in the structure's order.", "With a U, an order of the d orbitals can distort a crystal far more than it really does."], "caution": "Some of these results are doubtful; see the notes after them.", "structure": {"cell": {"a": 8.531, "b": 8.549, "c": 14.603, "alpha": 74.3, "beta": 88.66, "gamma": 60.36}, "sites": [["Cu", "1a", 0, 0, 0], ["Cu", "1a", 0.1722, 0.6128, 0.7563], ["Cu", "1a", 0.4954, 0.9637, 0.5019], ["Cu", "1a", 0.7551, 0.491, 0.25], ["Mn", "1a", 0.4239, 0.1442, 0.2874], ["Mn", "1a", 0.9251, 0.1497, 0.7847], ["Ti", "1a", 0.0724, 0.8495, 0.2148], ["Ti", "1a", 0.1882, 0.6295, 0.5373], ["Ti", "1a", 0.3228, 0.3525, 0.9655], ["Ti", "1a", 0.5761, 0.8537, 0.7182], ["Ti", "1a", 0.6774, 0.6403, 0.0397], ["Ti", "1a", 0.8301, 0.3503, 0.4633], ["P", "1a", 0.0774, 0.5333, 0.1334], ["P", "1a", 0.1299, 0.0316, 0.3771], ["P", "1a", 0.175, 0.2376, 0.6212], ["P", "1a", 0.3328, 0.7527, 0.8846], ["P", "1a", 0.3677, 0.9636, 0.1249], ["P", "1a", 0.4223, 0.461, 0.3646], ["P", "1a", 0.5847, 0.5392, 0.6257], ["P", "1a", 0.637, 0.0326, 0.8824], ["P", "1a", 0.6671, 0.2433, 0.1265], ["P", "1a", 0.8369, 0.7409, 0.3821], ["P", "1a", 0.8726, 0.9638, 0.6255], ["P", "1a", 0.9168, 0.4601, 0.8731], ["O", "1a", 0.0335, 0.7685, 0.6258], ["O", "1a", 0.0426, 0.2924, 0.5326], ["O", "1a", 0.0576, 0.7277, 0.1224], ["O", "1a", 0.1001, 0.1967, 0.7135], ["O", "1a", 0.104, 0.9897, 0.2847], ["O", "1a", 0.1065, 0.4377, 0.8701], ["O", "1a", 0.1459, 0.8771, 0.4637], ["O", "1a", 0.151, 0.4834, 0.0424], ["O", "1a", 0.158, 0.9184, 0.8975], ["O", "1a", 0.1907, 0.386, 0.2238], ["O", "1a", 0.1962, 0.9464, 0.1162], ["O", "1a", 0.2121, 0.3972, 0.6165], ["O", "1a", 0.292, 0.6217, 0.2769], ["O", "1a", 0.3012, 0.0465, 0.3865], ["O", "1a", 0.3033, 0.5918, 0.8776], ["O", "1a", 0.3423, 0.1199, 0.0349], ["O", "1a", 0.3537, 0.5127, 0.4555], ["O", "1a", 0.3564, 0.062, 0.6148], ["O", "1a", 0.3863, 0.5871, 0.6196], ["O", "1a", 0.3979, 0.0029, 0.2157], ["O", "1a", 0.408, 0.8083, 0.7922], ["O", "1a", 0.4358, 0.2718, 0.3743], ["O", "1a", 0.4731, 0.2215, 0.8815], ["O", "1a", 0.4742, 0.6781, 0.971], ["O", "1a", 0.5292, 0.3101, 0.0391], ["O", "1a", 0.5328, 0.7711, 0.1284], ["O", "1a", 0.5845, 0.7224, 0.6227], ["O", "1a", 0.5998, 0.9942, 0.7908], ["O", "1a", 0.6056, 0.177, 0.2191], ["O", "1a", 0.6126, 0.4408, 0.3576], ["O", "1a", 0.6551, 0.8955, 0.3978], ["O", "1a", 0.663, 0.8695, 0.9691], ["O", "1a", 0.6643, 0.4949, 0.5336], ["O", "1a", 0.6914, 0.3815, 0.7145], ["O", "1a", 0.6921, 0.408, 0.1326], ["O", "1a", 0.7001, 0.9506, 0.6249], ["O", "1a", 0.7897, 0.6261, 0.7866], ["O", "1a", 0.8117, 0.0415, 0.8875], ["O", "1a", 0.8208, 0.5757, 0.3684], ["O", "1a", 0.8414, 0.1224, 0.5356], ["O", "1a", 0.8443, 0.4993, 0.9661], ["O", "1a", 0.8525, 0.081, 0.1128], ["O", "1a", 0.8821, 0.5618, 0.1376], ["O", "1a", 0.906, 0.811, 0.2901], ["O", "1a", 0.9223, 0.9926, 0.7168], ["O", "1a", 0.9256, 0.2762, 0.8747], ["O", "1a", 0.9607, 0.2237, 0.3697], ["O", "1a", 0.9787, 0.6686, 0.4676]], "relaxed_in": "r²SCAN+U (U = 3 eV on Cu, 1.7 eV on Mn and 1.4 eV on Ti)", "starting_structure": "a calculated one from the Materials Project"}, "values": {"magnetic_order": "ferrimagnetic", "kind_of_order_is_decided_in_this_method": false, "net_moment_μB_per_formula_unit": 1.0, "magnetisation_T": 0.026, "site_moments_μB": {"Cu1": 0.58, "Cu3": 0.53, "Cu4": 0.49, "Mn2": 3.32, "Mn1": -3.32, "O34": 0.05, "O10": -0.04, "O9": 0.05}, "spin_polarisation_at_fermi_level_percent": -95, "whole_band_gap_of_the_insulating_spin_eV": 0.7, "list_of_orders_from_another_structure_or_filling": [{"order": "parallel spins on Mn with Cu opposed and other moments on Cu", "energy_meV_per_magnetic_atom": -1.6}, {"order": "spins opposed in none of the Mn–Mn pairs at 8.34 Å, none at 8.53 Å and all at 8.54 Å", "energy_meV_per_magnetic_atom": -0.3}, {"order": "parallel spins on Mn with Cu opposed", "energy_meV_per_magnetic_atom": 0}, {"order": "spins opposed in none of the Mn–Mn pairs at 8.34 Å, all at 8.53 Å and all at 8.54 Å", "energy_meV_per_magnetic_atom": 0.8}, {"order": "the ground state's order (spins opposed in all of the Mn–Mn pairs at 8.34 Å, none at 8.53 Å and none at 8.54 Å)", "energy_meV_per_magnetic_atom": 1.7}]}, "ground_state": {"method": "r²SCAN+U", "program": "dft", "energy_above_hull_meV_per_atom": 40}, "notes_on_the_results": {"notes": ["Another order lies too close to the ground state for the kind of order to be decided.", "By their coarse meshes of k-points, the list's energies can be several meV off.", "The runs in the list of orders had another structure, spin state or filling of the orbitals than the ground state, so their energies don't measure the coupling of its spins.", "The polarisation is averaged over about 0.1 eV, and is negative since it favours the minority spin.", "The magnetic order is undecided, since the lowest states are too close to rank with confidence. One of them has a net moment of 5.0 μB per formula unit, and the values are for another. Spins are opposed in all of the Cu3–Mn1 pairs at 3.02 Å.", "This is the lowest state found from 16 collinear starts. The list's distances and energies, per magnetic atom, are from rougher runs with fewer k-points, on the structure to which parallel spins first relaxed. With the two compared states relaxed and with the full k-points, this state lies 2.9 meV per magnetic atom below parallel spins. The list leaves out further states. The atoms that count as magnetic here are half of the Cu and all of the Mn.", "Parallel spins end 9.3 meV per magnetic atom lower from a later start than from their first one, which may come from another structure, other moments or another filling of the orbitals.", "The electrons with a U may settle in several states, and this is the lowest that a search found in this cell. The orbitals with a U have less symmetry than the starting structure, and the atoms were free to follow. A run that starts from free atoms' orbitals, with high parallel spins, ends instead in another metallic state. That lies 7 meV per atom above the lowest state that a search of the orbitals finds, with both on a starting guess that a learned potential had relaxed and DFT hadn't.", "r²SCAN+U can leave a compound of trivalent Mn without a gap, and in another magnetic order, where the real one is an insulating antiferromagnet.", "The ground state's Fermi level lies about 0.2 eV above a gap of about 0.4 eV, with 3 electrons between them for every 72 atoms, and less than 0.1 eV below a gap of about 0.5 eV, with 2 holes between them for every 72 atoms. It is a half-metal, with its gap in the majority spin. The polarisation's average reaches an edge of that gap, so the polarisation isn't a half-metal's 100% in the other spin, and the crystal may only be near one.", "The crystal comes out as a metal with its U, which suits insulators: a U favours moments, and an order of charges or orbitals that would open a gap can be missed.", "The search for its ground state included starts in which octahedra of Mn had been given a Jahn–Teller distortion, and the lowest state came from those. Other distortions weren't searched for, so the crystal may be unstable against one.", "Only some of the orders were run again on the ground state's own structure, so another may lie closer.", "Its competing phases had fewer starts in their searches, so one with Mn may have a lower state too, which would raise the energy above the hull."]}}